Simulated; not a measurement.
{"formula": "Sn21O6(OH)14Cl16", "space_group": "R32", "property": "band gap", "method": {"name": "HSE06, without phonons or spin–orbit coupling, but for the values that name the coupling", "program": "dft", "known_error": "In our tests on 31 oxides and halides of Zn, Cd, Ga, In, Ge, Sn or Sb, HSE06's gap was nearly always narrower than the measured one, by 0.55 eV on average."}, "notes": ["The change that spin–orbit coupling makes to the gap is from HSE06 made self-consistent with it.", "Coordinates of k are in the reciprocal axes of the conventional cell."], "values": {"band_gap_eV": 3.97, "gap_type": "indirect", "valence_top_at": "zone-boundary point k = (0, 0.5, 1)", "conduction_bottom_at": "Γ", "least_direct_gap_eV": 4.0, "least_direct_gap_at": "zone-boundary point k = (0, 0.5, 1)", "band_gap_with_spin_orbit_eV": 3.93, "gap_type_with_spin_orbit": "indirect, but nearly direct", "least_direct_gap_with_spin_orbit_eV": 3.95}, "structure": {"cell": {"a": 10.11, "c": 43.993}, "sites": [["Sn", "6c", 0, 0, 0.0677], ["Sn", "6c", 0, 0, 0.3031], ["Sn", "6c", 0, 0, 0.4091], ["Sn", "9d", 0.2712, 0, 0], ["Sn", "18f", 0.0012, 0.7396, 0.7617], ["Sn", "18f", 0.0345, 0.2193, 0.1298], ["O", "6c", 0, 0, 0.1531], ["O", "18f", -0.0093, 0.1589, 0.6659], ["O", "18f", 0.0058, 0.8302, 0.5609], ["O", "18f", 0.0179, 0.851, 0.8967], ["H", "6c", 0, 0, 0.1751], ["H", "18f", 0.0165, 0.8607, 0.4601], ["H", "18f", 0.0983, 0.2026, 0.3472], ["Cl", "3b", 0, 0, 0.5], ["Cl", "9e", 0.632, 0, 0.5], ["Cl", "18f", 0.0016, 0.6706, 0.6266], ["Cl", "18f", 0.0058, 0.3426, 0.6011]], "relaxed_in": "r²SCAN", "starting_structure": "a calculated one from the Materials Project"}, "ground_state": {"method": "r²SCAN", "program": "dft", "energy_above_hull_meV_per_atom": 0, "band_gap_eV": 3.46, "band_gap_with_spin_orbit_eV": 3.4, "magnetic_order": "none"}, "run_times": {"this_property": ["HSE06 single point with band energies, 2 runs (71 atoms, 4 k-points): 2.5 min (bands at 3 k-points) and 2.7 min (bands at 2 k-points) on 32 vCPUs (Intel Xeon).", "HSE06+SOC single point with band energies (71 atoms, 4 k-points, bands at 2 k-points): 22 min on 32 vCPUs (Intel Xeon).", "Together these used 15 vCPU-hours."]}}